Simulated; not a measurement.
{"formula": "Sr2FeO4", "space_group": "I4/mmm", "property": "surface energy and work function", "of": {"face": "(1 0 1)", "terminations": ["FeO, with O at 0.57 Å beneath it as cut", "O, with Sr at 0.74 Å beneath it as cut"]}, "method": {"name": "r²SCAN on a slab", "program": "dft", "known_error": "In our r²SCAN tests on four faces of Fe and Ni, work functions were 0.25 to 1.0 eV too low, and Fe's mean surface energy matched measurement; other magnets' are untested."}, "notes": ["The slab was started in the crystal's magnetic order, and no other was tried at the face.", "The surface stress is rough: in our test on one face of a metal, it went from 0.8 to 1.9 N/m with the mesh and the thickness.", "The moments are sizes, for each element's outermost atoms, however deep those lie. Each is within a sphere whose radius is about 0.4 of its atom's shortest bond, so a change in that bond at the face changes the value by that alone.", "The cut breaks 24.1 Sr–O (2.60 to 2.72 Å) and 8.0 Fe–O (1.92 Å) bonds per nm², for the two new faces together.", "The slab's two sides differ, so its energy and stress are their means, and any pair of numbers is in the order of the terminations.", "The slab's atoms weren't shaken in DFT, so any distortion that orders the orbitals at the face may have been missed. In our tests with a U on six faces whose ions have a choice of orbitals, shaking lowered two surface energies, by 12 and 23%.", "The slab is bare and stoichiometric. A learned potential (PET-OMat) chose its cut and starting positions, from which r²SCAN relaxed it, with its middle held. A reconstruction may have been missed, and no other thickness was tried.", "The remaining notes are on the crystal's structure and ground state.", "Without a U, r²SCAN can turn an insulating oxide or halide with moments into a metal.", "r²SCAN can give a metal moments that are too large, or that the real one lacks, and can choose the wrong order."], "caution": "Some of these results are doubtful; see the notes after them.", "values": {"mean_surface_energy_J_per_m2": 1.39, "work_function_eV": [4.68, 4.44], "mean_tensile_surface_stress_averaged_over_directions_N_per_m": 0.2, "outer_atoms_move_out_from_slab_middle_A": [{"Fe": -0.07, "O": 0.21}, {"O": -0.47}], "moment_within_spheres_of_topmost_atoms_μB": [{"Fe": 3.54}, {"Fe": 2.82}], "their_moment_within_spheres_in_the_crystal_μB": [{"Fe": 3.14}, {"Fe": 3.14}]}, "structure": {"cell": {"a": 3.842, "c": 12.369}, "sites": [["Sr", "4e", 0, 0, 0.3577], ["Fe", "2a", 0, 0, 0], ["O", "4c", 0, 0.5, 0], ["O", "4e", 0, 0, 0.1556]], "relaxed_in": "r²SCAN", "starting_structure": "a calculated one from the Materials Project", "slab": {"atoms": 21, "thickness_A": 11.0, "surface_cell": {"a": 3.84, "b": 6.75, "gamma": 106.5}}}, "ground_state": {"method": "r²SCAN", "program": "dft", "energy_above_hull_meV_per_atom": 0, "magnetic_order": "ferromagnetic", "kind_of_order_is_decided_in_this_method": false}, "notes_on_the_results": {"notes": ["In r²SCAN+U (U = 2.5 eV on Fe) the crystal is a metal. Here it's relaxed and cut without the U, which our slabs keep only for closed shells, or for magnets with a clear gap. The slab's d or f electrons may still have settled in other orbitals than the crystal's, which isn't checked directly.", "Another cut of this face gives 1.39 J/m².", "The remaining notes are on the crystal's structure and ground state.", "The magnetic order is undecided, since the lowest states are too close to rank with confidence."]}, "run_times": {"this_property": ["The learned potential PET-OMat, first guess at the structure, which DFT may not use (7 atoms): 11 s on 4 vCPUs (AMD EPYC).", "The learned potential PET-OMat, screening and relaxations of candidate slabs, 3 runs (at most 96 atoms): from 55 s (1 face) to 3.1 min (13 faces) on 16 vCPUs (AMD EPYC), summing to 5.1 min.", "r²SCAN relaxation in a fixed cell, 4 runs (spin-polarised, cell with vacuum): from 15 s (14 atoms, 100 k-points, 4 steps) to 2.2 min (42 atoms, 30 k-points, 8 steps) on 16 vCPUs (AMD EPYC), summing to 5.7 min.", "r²SCAN single point, 5 runs (spin-polarised): from 17 s (14 atoms, 225 k-points, cell with vacuum) to 2.2 min (42 atoms, 75 k-points, cell with vacuum) on 16 vCPUs (AMD EPYC), summing to 7.1 min.", "r²SCAN single point, 3 runs (7 atoms, spin-polarised): from 36 s (2,475 k-points) to 3.0 min (2,400 k-points) on 4 vCPUs, summing to 5.4 min.", "r²SCAN single point with band energies (28 atoms, 100 k-points, bands at 26 k-points, spin-polarised, cell with vacuum): 2.3 min on 16 vCPUs (AMD EPYC).", "Together these used 5.7 vCPU-hours.", "These runs were for 4 cuts of its faces together."]}}